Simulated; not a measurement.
{"series": "OH replaced by F, on a rearranged form of hydroxylated α-Al₂O₃(1-102), with terminal OH and bridging OH", "what_changes": "the coverage", "about": "These values are gathered from the members' own records, and the series may have further members that aren't given here. A pair of members is compared in the methods that have both. The methods disagree on it if two put it in opposite orders, each by more than any stated margin, and it's otherwise too close to tell if one is within that margin. Signs are counted likewise. A percentage is null where the mean size is within the margin. Agreement between methods doesn't show that they're right.", "quantities": [{"quantity": "the mean energy of OH(surface) + HF(g) → F(surface) + H₂O(g), in eV", "methods_and_checks": ["r²SCAN+rVV10, on the lowest structures that a search on learned potentials and DFT's relaxations found. A mean or a change counts from the starting surface. RPBE, rev-vdW-DF2 and HSE06 are single points on the r²SCAN+rVV10 structures and lattice, and of those only rev-vdW-DF2 has dispersion. The cell keeps the untreated lattice, so a modified layer can be strained. Energies have no zero-point, thermal or spin–orbit terms, and none is a barrier. These values haven't been checked against measurements. The starting surface is a rearranged form, which a search with nothing added found below the surface as it was first made."], "members": [{"member": "0.8 per nm², or 1/5 for each (1×1) cell of the unreconstructed face", "note": "The added atoms lie on the surface, and break none of its back bonds.", "r²SCAN+rVV10": -0.57, "RPBE": -0.63, "rev-vdW-DF2": -0.52, "HSE06": -0.59}, {"member": "1.6 per nm², or 2/5 for each (1×1) cell of the unreconstructed face", "note": "The added atoms lie on the surface, and break none of its back bonds. The starting surface had 1 H₂O more.", "r²SCAN+rVV10": -0.53, "RPBE": -0.67, "rev-vdW-DF2": -0.49, "HSE06": -0.58}, {"member": "3.3 per nm², or 4/5 for each (1×1) cell of the unreconstructed face", "note": "The added atoms lie on the surface, and break none of its back bonds. The starting surface had 1 H₂O more.", "r²SCAN+rVV10": -0.5, "RPBE": -0.59, "rev-vdW-DF2": -0.45, "HSE06": -0.53}, {"member": "4.9 per nm², or 6/5 for each (1×1) cell of the unreconstructed face", "note": "The added atoms lie on the surface, and break none of its back bonds. The starting surface had 2 H₂O more.", "r²SCAN+rVV10": -0.35, "RPBE": -0.49, "rev-vdW-DF2": -0.33, "HSE06": -0.39}], "agreement": {"margin": 0.03, "all methods": {"on_each_member's_sign": {"agree": 4, "disagree": 0}, "on_each_pair's_order": {"agree": 4, "disagree": 1, "too_close_to_tell": 1}}, "RPBE against r²SCAN+rVV10": {"on_each_member's_sign": {"agree": 4, "disagree": 0}, "on_each_pair's_order": {"agree": 4, "disagree": 1, "too_close_to_tell": 1}, "mean_difference": -0.108, "mean_absolute_difference_as_percent_of_the_mean_size": 22.1, "mean_absolute_difference_in_changes_between_members_as_percent_of_their_mean_size": 42.0}, "rev-vdW-DF2 against r²SCAN+rVV10": {"on_each_member's_sign": {"agree": 4, "disagree": 0}, "on_each_pair's_order": {"agree": 4, "disagree": 0, "too_close_to_tell": 2}, "mean_difference": 0.04, "mean_absolute_difference_as_percent_of_the_mean_size": 8.2, "mean_absolute_difference_in_changes_between_members_as_percent_of_their_mean_size": 14.5}, "HSE06 against r²SCAN+rVV10": {"on_each_member's_sign": {"agree": 4, "disagree": 0}, "on_each_pair's_order": {"agree": 4, "disagree": 0, "too_close_to_tell": 2}, "mean_difference": -0.035, "mean_absolute_difference_as_percent_of_the_mean_size": 7.2, "mean_absolute_difference_in_changes_between_members_as_percent_of_their_mean_size": 14.5}}}, {"quantity": "the rise of the vacuum level over the slab's inside, in eV", "methods_and_checks": ["r²SCAN+rVV10, on the lowest structures that a search on learned potentials and DFT's relaxations found. A mean or a change counts from the starting surface. RPBE, rev-vdW-DF2 and HSE06 are single points on the r²SCAN+rVV10 structures and lattice, and of those only rev-vdW-DF2 has dispersion. The cell keeps the untreated lattice, so a modified layer can be strained. Energies have no zero-point, thermal or spin–orbit terms, and none is a barrier. These values haven't been checked against measurements. The starting surface is a rearranged form, which a search with nothing added found below the surface as it was first made."], "members": [{"member": "0.8 per nm², or 1/5 for each (1×1) cell of the unreconstructed face", "r²SCAN+rVV10": 0.21, "RPBE": 0.2, "rev-vdW-DF2": 0.2, "HSE06": 0.21}, {"member": "1.6 per nm², or 2/5 for each (1×1) cell of the unreconstructed face", "r²SCAN+rVV10": 0.36, "RPBE": 0.35, "rev-vdW-DF2": 0.34, "HSE06": 0.38}, {"member": "3.3 per nm², or 4/5 for each (1×1) cell of the unreconstructed face", "r²SCAN+rVV10": 0.99, "RPBE": 0.96, "rev-vdW-DF2": 0.96, "HSE06": 1.01}, {"member": "4.9 per nm², or 6/5 for each (1×1) cell of the unreconstructed face", "r²SCAN+rVV10": 1.86, "RPBE": 1.81, "rev-vdW-DF2": 1.81, "HSE06": 1.91}], "agreement": {"margin": 0.03, "all methods": {"on_each_member's_sign": {"agree": 4, "disagree": 0}, "on_each_pair's_order": {"agree": 6, "disagree": 0}}, "RPBE against r²SCAN+rVV10": {"on_each_member's_sign": {"agree": 4, "disagree": 0}, "on_each_pair's_order": {"agree": 6, "disagree": 0}, "mean_difference": -0.025, "mean_absolute_difference_as_percent_of_the_mean_size": 2.9, "mean_absolute_difference_in_changes_between_members_as_percent_of_their_mean_size": 2.5}, "rev-vdW-DF2 against r²SCAN+rVV10": {"on_each_member's_sign": {"agree": 4, "disagree": 0}, "on_each_pair's_order": {"agree": 6, "disagree": 0}, "mean_difference": -0.0275, "mean_absolute_difference_as_percent_of_the_mean_size": 3.2, "mean_absolute_difference_in_changes_between_members_as_percent_of_their_mean_size": 2.3}, "HSE06 against r²SCAN+rVV10": {"on_each_member's_sign": {"agree": 4, "disagree": 0}, "on_each_pair's_order": {"agree": 6, "disagree": 0}, "mean_difference": 0.0225, "mean_absolute_difference_as_percent_of_the_mean_size": 2.6, "mean_absolute_difference_in_changes_between_members_as_percent_of_their_mean_size": 2.7}}}, {"quantity": "the energy to take off AlF₃(g), in eV", "methods_and_checks": ["r²SCAN+rVV10. Each value is one local removal from the lowest structure that a search found, with ligands from within 5 Å. What stays behind was only relaxed, so a value is an upper bound, and can jump by several eV between members with the atom that was within reach and how well its hole heals. All the methods share those structures, so their agreement doesn't make such a jump a trend in etching. None has been checked against a measurement. RPBE, rev-vdW-DF2 and HSE06 are single points on the r²SCAN+rVV10 structures and lattice, and of those only rev-vdW-DF2 has dispersion. The cell keeps the untreated lattice, so a modified layer can be strained. Energies have no zero-point, thermal or spin–orbit terms, and none is a barrier."], "members": [{"member": "3.3 per nm², or 4/5 for each (1×1) cell of the unreconstructed face", "note": "Bonds cut: 5 Al–O and 3 Al–F. It had none of its 3 ligands, and took 3 from other atoms.", "r²SCAN+rVV10": 6.23, "RPBE": 4.5, "rev-vdW-DF2": 5.74, "HSE06": 5.42}, {"member": "4.9 per nm², or 6/5 for each (1×1) cell of the unreconstructed face", "note": "Bonds cut: 5 Al–O and 3 Al–F. It had none of its 3 ligands, and took 3 from other atoms.", "r²SCAN+rVV10": 6.12, "RPBE": 4.42, "rev-vdW-DF2": 5.57, "HSE06": 5.34}], "agreement": {"margin": 0.03, "all methods": {"on_each_member's_sign": {"agree": 2, "disagree": 0}, "on_each_pair's_order": {"agree": 1, "disagree": 0}}, "RPBE against r²SCAN+rVV10": {"on_each_member's_sign": {"agree": 2, "disagree": 0}, "on_each_pair's_order": {"agree": 1, "disagree": 0}, "mean_difference": -1.72, "mean_absolute_difference_as_percent_of_the_mean_size": 27.8, "mean_absolute_difference_in_changes_between_members_as_percent_of_their_mean_size": 27.3}, "rev-vdW-DF2 against r²SCAN+rVV10": {"on_each_member's_sign": {"agree": 2, "disagree": 0}, "on_each_pair's_order": {"agree": 1, "disagree": 0}, "mean_difference": -0.52, "mean_absolute_difference_as_percent_of_the_mean_size": 8.4, "mean_absolute_difference_in_changes_between_members_as_percent_of_their_mean_size": 54.5}, "HSE06 against r²SCAN+rVV10": {"on_each_member's_sign": {"agree": 2, "disagree": 0}, "on_each_pair's_order": {"agree": 1, "disagree": 0}, "mean_difference": -0.795, "mean_absolute_difference_as_percent_of_the_mean_size": 12.9, "mean_absolute_difference_in_changes_between_members_as_percent_of_their_mean_size": 27.3}}}]}